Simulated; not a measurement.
{"formula": "CaLaAgTe3", "space_group": "P2_1/m", "property": "lattice thermal conductivity", "of": {"temperature_K": 300}, "method": {"name": "the phonons' Boltzmann equation with three-phonon, four-phonon and isotope scattering, and wave-like tunnelling between branches, on forces from r²SCAN+rVV10", "program": "The DFT code, phono3py 4.13 and FourPhonon 1.3, with our own scripts for the force constants", "known_error": "In our test of r²SCAN near 300 K on 44 crystals that are bonded in three dimensions, it lay typically 13% above single crystals' measured values and 50% above polycrystals', and one in ten was off by a factor of 2."}, "notes": ["The crystal is taken as perfectly ordered, and any mixing of its elements on one kind of site, as in a solid solution, would usually lower the conductivity, and greatly if their masses differ widely.", "The conductivity is a mean over directions, for the perfect lattice as it is at 0 K, whether or not that survives to this temperature.", "The force constants were fitted to the forces in 118 randomly displaced supercells, with Born charges found by perturbation theory with r²SCAN.", "The strongest bonds set the cubic forces' share, which says little of a loosely held atom.", "The carriers' medians are weighted by the heat that each mode carries, and that of the free path needn't be the product of the other two. These medians follow whichever modes still carry the heat, so more scattering can raise them.", "The carriers' speed along a direction is only its part that way, and the figures that name no direction are of the mean.", "Branches are counted from the lowest at each wavevector.", "The phonons' mesh has 735 wavevectors, and a listed mode's share of the heat is that of all its equivalent wavevectors together. The modes nearest Γ also stand for the longer waves that the mesh misses, so their shares, and those of the lowest frequencies, depend on the mesh.", "Tunnelling between branches is in the conductivity, and is left out of the shares of the heat and of the medians.", "An element's sites are numbered in the order in which the structure lists them.", "Wavevectors q are in the reciprocal axes of the conventional cell.", "The values leave out spin–orbit coupling.", "The remaining notes are on the crystal's structure and ground state.", "r²SCAN+rVV10 puts Cu's and Ag's filled d levels too high, so such a compound's gap is typically 0.6 to 1.1 eV too narrow, and can close.", "With spin–orbit coupling a gap in r²SCAN+rVV10 is usually too narrow, so it needn't be nearer the real one than the gap without."], "structure": {"cell": {"a": 8.944, "b": 4.37, "c": 9.805, "beta": 102.97}, "sites": [["Ag", "2e", 0.0803, 0.25, 0.0794], ["Ca", "2e", 0.6685, 0.25, 0.6651], ["La", "2e", 0.1865, 0.25, 0.7419], ["Te", "2e", 0.0867, 0.25, 0.3697], ["Te", "2e", 0.5815, 0.25, 0.3374], ["Te", "2e", 0.7459, 0.25, 0.9963]], "relaxed_in": "r²SCAN+rVV10", "starting_structure": "a calculated one from the Alexandria database"}, "values": {"conductivity_W_per_m_K": 1.4, "conductivity_by_axis_W_per_m_K": {"a": 1.2, "b": 2.0, "c": 1.1}, "principal_conductivities_W_per_m_K": [0.95, 1.2, 2.0], "isotopically_pure_conductivity_W_per_m_K": 1.4, "conductivity_in_100_nm_grains_W_per_m_K": 1.0, "conductivity_by_axis_within_one_100_nm_grain_W_per_m_K": {"a": 0.83, "b": 1.6, "c": 0.7}, "frequency_below_which_heat_is_carried_in_100_nm_grains_cm-1": {"50%": 45, "90%": 107}, "percent_of_heat_by_the_lowest_three_branches_in_100_nm_grains": 48, "lattice_thermal_diffusivity_mm2_per_s": 1.1, "isochoric_heat_capacity_MJ_per_m3_K": 1.3, "heat_carriers": {"median_free_path_nm": 15, "median_speed_km_per_s": 1.5, "median_lifetime_ps": 11, "percent_of_heat_capacity_that_carries_half_the_heat": 1.4}, "heat_carriers_along_the_best_direction": {"median_speed_km_per_s": 1.2, "median_lifetime_ps": 7.3, "percent_of_heat_capacity_that_carries_half_the_heat": 2.3}, "heat_carriers_along_the_worst_direction": {"median_speed_km_per_s": 1.0, "median_lifetime_ps": 21, "percent_of_heat_capacity_that_carries_half_the_heat": 0.29}, "frequency_below_which_heat_is_carried_cm-1": {"50%": 32, "90%": 102}, "percent_of_heat_by_frequency_cm-1": {"0 to 20": 30, "20 to 40": 29, "40 to 60": 14, "60 to 80": 5, "80 to 100": 11, "100 to 120": 6, "over 120": 5}, "percent_of_heat_by_branch": {"1": 23, "2": 18, "3": 19, "4": 5, "5": 3, "6": 2, "7 to 36": 28}, "modes_that_carry_the_most_heat": [{"branch": 1, "at": "q = (0, 0, 1/7)", "equivalent_wavevectors": 2, "frequency_cm-1": 8, "speed_km_per_s": 1.6, "lifetime_ps": 320, "percent_of_heat": 3.6}, {"branch": 3, "at": "q = (0, 1/15, 0)", "equivalent_wavevectors": 2, "frequency_cm-1": 19, "speed_km_per_s": 3.7, "lifetime_ps": 54, "percent_of_heat": 3.2}, {"branch": 1, "at": "q = (1/7, 0, 0)", "equivalent_wavevectors": 2, "frequency_cm-1": 9, "speed_km_per_s": 1.7, "lifetime_ps": 240, "percent_of_heat": 3.1}, {"branch": 3, "at": "q = (1/7, 0, −1/7)", "equivalent_wavevectors": 2, "frequency_cm-1": 22, "speed_km_per_s": 3.3, "lifetime_ps": 55, "percent_of_heat": 2.6}, {"branch": 1, "at": "q = (1/7, 1/15, 0)", "equivalent_wavevectors": 4, "frequency_cm-1": 13, "speed_km_per_s": 1.6, "lifetime_ps": 110, "percent_of_heat": 2.1}, {"branch": 3, "at": "q = (1/7, 0, 0)", "equivalent_wavevectors": 2, "frequency_cm-1": 15, "speed_km_per_s": 2.4, "lifetime_ps": 73, "percent_of_heat": 1.9}, {"branch": 2, "at": "q = (1/7, 1/15, 0)", "equivalent_wavevectors": 4, "frequency_cm-1": 13, "speed_km_per_s": 1.8, "lifetime_ps": 78, "percent_of_heat": 1.8}, {"branch": 3, "at": "q = (0, 1/15, 1/7)", "equivalent_wavevectors": 4, "frequency_cm-1": 25, "speed_km_per_s": 3.4, "lifetime_ps": 22, "percent_of_heat": 1.8}], "heat_capacity_weighted_anharmonic_linewidth_percent_of_frequency": 3.2, "cubic_forces_at_classical_thermal_displacements_percent_of_harmonic": 22, "four_phonon_percent_of_heat_carrying_phonons_scattering": 10, "tunnelling_percent_of_conductivity": 10}, "ground_state": {"method": "r²SCAN+rVV10", "program": "dft", "energy_above_hull_meV_per_atom": 21, "magnetic_order": "none"}, "notes_on_the_results": {"notes": ["The direction of the lowest principal value lies 30° from the normal to a and b.", "The conductivity would be 10% higher without four-phonon scattering, and unchanged in the relaxation-time approximation.", "Our own correction for the longest sound waves, which phono3py's mesh samples poorly, gives 11% of the conductivity.", "The grains' walls are taken to scatter every phonon. The conductivity in grains includes 0.14 W/(m K) of tunnelling, which was calculated again with the walls' scattering added to the modes' widths. The values by axis within one grain include tunnelling.", "Tunnelling isn't calculated again for the mean values without four-phonon scattering and with one isotope of each element, but is held at 0.14 W/(m K).", "By the fitted force constants, the lowest optical mode at Γ is 37 cm⁻¹, moving the atoms mostly along a, with 47% of its kinetic energy on Te (26% on Te3 and 12% on Te1), 39% on Ag and 10% on La; and the lowest mode of the waves that double the cell, at q = (1/2, 0, 1/2), is 18 cm⁻¹, with 56% of its kinetic energy on Te (40% on Te3 and 11% on Te2) and 38% on Ag. Under 40 cm⁻¹ the fit can be off by tens of cm⁻¹, and can hide a weak instability. A mode can be low because its atoms are heavy, so these shares needn't show which atom is held most loosely.", "A separate calculation of its harmonic spectrum, by frozen waves, found no imaginary mode at its own wavevectors."]}, "run_times": {"this_property": ["Drawing of randomly displaced supercells: 2 s on 4 vCPUs (AMD EPYC).", "r²SCAN+rVV10 single point, 122 runs: from 8 s (36 atoms, 2×2×2 k-mesh) to 38 s (60 atoms, 2×2×2 k-mesh) on 16 vCPUs, summing to 42 min.", "r²SCAN DFPT permittivity and Born charges with their ground state (12 atoms, 72 k-points, further k-points of its own for the field's response): 1.7 min on 16 vCPUs (AMD EPYC).", "phono3py and FourPhonon, phonon Boltzmann transport with three-phonon scattering and randomly sampled four-phonon processes, after a fit of force constants to given forces (12 atoms, 735 three-phonon q-points): 4.7 min on 16 vCPUs (Intel Xeon).", "Together these used 13 vCPU-hours."]}}